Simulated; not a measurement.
{"formula": "AgCrSe2", "space_group": "R3m", "property": "surface energy and band edges", "of": {"face": "(1 0 -1 7)", "terminations": ["Se, with Ag at 0.18 Å beneath it as cut", "Se, with Cr at 0.23 Å beneath it as cut"]}, "method": {"name": "r²SCAN on a slab", "program": "dft"}, "notes": ["Those differ slightly, which adds to the error of any difference between the runs, and can by itself fail a check.", "The cut breaks 7.8 Ag–Se (2.53 to 2.78 Å) and 5.2 Cr–Se (2.52 to 2.58 Å) bonds per nm², for the two new faces together.", "The slab's two sides differ, so its energy and stress are their means, and any pair of numbers is in the order of the terminations.", "The slab is bare and stoichiometric. A learned potential (PET-OMat) chose its cut.", "The remaining notes are on the crystal's structure and ground state.", "r²SCAN can choose the wrong magnetic order, or give one to a crystal that really has none."], "caution": "Some of these results are doubtful; see the notes after them.", "values": {"mean_surface_energy_J_per_m2": null, "ionisation_energy_eV": null, "electron_affinity_eV": null}, "structure": {"cell": {"a": 3.729, "c": 21.108}, "sites": [["Ag", "3a", 0, 0, 0], ["Cr", "3a", 0, 0, 0.1511], ["Se", "3a", 0, 0, 0.417], ["Se", "3a", 0, 0, 0.8801]], "relaxed_in": "r²SCAN", "starting_structure": "a measured one from the Crystallography Open Database", "slab": {"atoms": 64, "thickness_A": 17.6, "surface_cell": {"a": 3.73, "b": 20.62, "gamma": 90.0}}}, "ground_state": {"method": "r²SCAN", "program": "dft", "energy_above_hull_meV_per_atom": 0, "magnetic_order": "antiferromagnetic"}, "notes_on_the_results": {"notes": ["As cut, the slab has an electric field inside, from a polar cut or from charge that passes between its sides, and it wasn't relaxed. Another termination of this face needn't have one. Such a field tilts a slab's levels, and makes its energy depend on its thickness. So its figures are unreliable, and none is given as a value.", "The remaining notes are on the crystal's structure and ground state.", "Learned potentials relaxed some other structures of this formula and put them higher, and DFT didn't calculate them, so one may still be lower.", "Without a U, the gap in r²SCAN of a compound with moments on an open d shell can be several times too narrow."], "on_the_method": {"known_error": "None applies, since it gives no value."}}, "run_times": {"this_property": ["The learned potential PET-OMat, first guess at the structure, which DFT may not use (8 atoms): 16 s on 4 vCPUs (Intel Xeon).", "The learned potential PET-OMat, screening and relaxations of candidate slabs, 4 runs (at most 96 atoms): from 45 s (1 face) to 3.9 min (12 faces) on 16 vCPUs, summing to 8.0 min.", "r²SCAN single point, 25 runs (spin-polarised): from 22 s (8 atoms, 208 k-points) to 7.0 min (64 atoms, 45 k-points, cell with vacuum) on 16 vCPUs (AMD EPYC), summing to 67 min.", "r²SCAN single point, 4 runs (spin-polarised): from 36 s (8 atoms, 176 k-points) to 4.8 min (8 atoms, 1,440 k-points) on 4 vCPUs, summing to 7.8 min.", "r²SCAN relaxation in a fixed cell, 8 runs (spin-polarised, cell with vacuum): from 32 s (16 atoms, 24 k-points, 4 steps) to 8.4 min (64 atoms, 20 k-points, 8 steps) on 16 vCPUs, summing to 34 min.", "r²SCAN single point with band energies (96 atoms, 8 k-points, bands at 17 k-points, spin-polarised, cell with vacuum): 13 min on 16 vCPUs (AMD EPYC).", "r²SCAN single point with band energies, 2 runs (8 atoms, bands at 1 k-point, spin-polarised): 10 s (49 k-points) and 16 s (128 k-points) on 4 vCPUs (AMD EPYC).", "HSE06 single point with band energies (8 atoms, 49 k-points, bands at 3 k-points, spin-polarised): 42 s on 16 vCPUs (AMD EPYC).", "PBEsol+U single point, 6 runs (8 atoms, 16 k-points, spin-polarised): 3 to 11 s each on 4 vCPUs, summing to 38 s.", "PBEsol+U search for the lowest filling of the orbitals (8 atoms, 16 k-points, spin-polarised, light settings): 5 s on 4 vCPUs (Intel Xeon 6975P-C).", "HSE06 single point with band energies (8 atoms, 49 k-points, bands at 3 k-points, spin-polarised): 1.9 min on 16 vCPUs (AMD EPYC).", "HSE06 single point (64 atoms, 3 k-points, spin-polarised, cell with vacuum): 3.2 h on 32 vCPUs (Intel Xeon).", "HSE06 single point (16 atoms, 24 k-points, spin-polarised, cell with vacuum): 43 min on 16 vCPUs (AMD EPYC).", "Together these used 147 vCPU-hours.", "These runs were for 7 cuts of its faces together."]}}